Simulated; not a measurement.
{"formula": "AgCu3O4", "space_group": "P4_2/m", "property": "band gap", "method": {"name": "HSE06, without phonons or spin–orbit coupling", "program": "dft", "known_error": "In our tests on nine magnetic oxides of copper, HSE06's gap was always wider than the measured one, by 1.4 eV on average."}, "notes": ["Whether the gap is direct is judged in the zone of the magnetic cell, which is twice as large as the crystal's primitive cell and folds its bands.", "HSE06 can hold up moments and open a false gap in a compound of more than divalent copper that is really a metal.", "The remaining notes are on the crystal's structure and ground state.", "r²SCAN binds monovalent Cu in oxides too weakly against divalent Cu and the metal, by about 0.1 eV for each Cu atom in our test against measurement. So it makes Cu₂O unstable against CuO and Cu, though the real one is stable.", "r²SCAN can choose the wrong magnetic order, or give one to a crystal that really has none."], "structure": {"cell": {"a": 5.78, "c": 5.369}, "sites": [["Ag", "2e", 0, 0, 0.25], ["Cu", "2c", 0, 0.5, 0], ["Cu", "4j", 0.4323, 0.2687, 0], ["O", "8k", 0.1904, 0.3613, 0.2334]], "relaxed_in": "r²SCAN", "starting_structure": "a calculated one, made by putting other elements into a structure from the Materials Project or the Crystallography Open Database and relaxing it with the learned potential PET-OMat"}, "values": {"band_gap_eV": 1.35, "gap_type": "indirect", "least_direct_gap_eV": 1.7, "sizes_of_the_largest_moments_within_atomic_spheres_μB": {"Cu": 0.69}}, "ground_state": {"method": "r²SCAN", "program": "dft", "energy_above_hull_meV_per_atom": 35, "band_gap_eV": 0.12, "magnetic_order": "antiferromagnetic"}, "notes_on_the_results": {"notes": ["The remaining notes are on the crystal's structure and ground state.", "Against the structure on which the magnetic orders were first compared, the lowest one's relaxation shifts atoms by up to 0.09 Å."]}, "run_times": {"this_property": ["HSE06 single point with band energies, 2 runs (32 atoms, 24 k-points, spin-polarised): 1.8 min (bands at 7 k-points) and 1.9 min (bands at 5 k-points) on 32 vCPUs (AMD EPYC)."]}}